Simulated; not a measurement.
{"series": "Core levels after a step on bare Pt(111): MMe₃ dissociates at its bond to Me", "what_changes": "the central atom M", "about": "These values are gathered from the members' own records, and the series may have further members that aren't given here. A pair of members is compared in the methods that have both. The methods disagree on it if two put it in opposite orders, each by more than any stated margin, and it's otherwise too close to tell if one is within that margin. Signs are counted likewise. A percentage is null where the mean size is within the margin. Agreement between methods doesn't show that they're right.", "quantities": [{"quantity": "C 1s binding energy from the Fermi level, in eV", "methods_and_checks": ["Plane-wave PAW DFT in VASP 6.6.1, as the difference of total energies with and without a core hole, corrected on a surface for the hole's periodic images. Each functional takes the same structure, which r²SCAN+rVV10 in our DFT code relaxed, mostly from a learned potential's proposal. Each element's binding energies are tied to one measured line, so the functionals' agreement on their size shows little, and it's their changes between members that test them. The runs have a frozen core, and on our test molecules r²SCAN's 2p shifts of Al, Si, P and S were on average 6 to 7% larger than all-electron PySCF's, by up to 0.6 eV, and some metals' were off by as large a share or more. A small shift whose initial- and final-state parts nearly cancel can be off by a larger one. A member with unlike atoms of an element gives the sort that its note names. Unless the quantity names an element, that atom can be of another element from one member to the next, as the one that binds comes first. Outside metals each face has its own zero, its vacuum level, so a change of binding energy between faces includes that of their potentials, and spectra wouldn't show it as it stands. Members can differ in their site and coverage, and their own records have the known errors."], "members": [{"member": "Ga", "note": "1s of C in CH3, bonded to 3 H, and to Pt of the surface; its own record has a doubt; its sort is unchecked against measurements", "r²SCAN": 282.94, "RPBE": 283.01, "PBEsol": 283.0}, {"member": "In", "note": "1s of C in CH3, bonded to 3 H, and to Pt of the surface; its own record has a doubt; its sort is unchecked against measurements", "r²SCAN": 283.01, "RPBE": 283.09, "PBEsol": 283.07}], "agreement": {"margin": 0.1, "all methods": {"on_each_member's_sign": {"agree": 2, "disagree": 0}, "on_each_pair's_order": {"agree": 0, "disagree": 0, "too_close_to_tell": 1}}, "RPBE against r²SCAN": {"on_each_member's_sign": {"agree": 2, "disagree": 0}, "on_each_pair's_order": {"agree": 0, "disagree": 0, "too_close_to_tell": 1}, "mean_difference": 0.075, "mean_absolute_difference_as_percent_of_the_mean_size": 0.0, "mean_absolute_difference_in_changes_between_members_as_percent_of_their_mean_size": null}, "PBEsol against r²SCAN": {"on_each_member's_sign": {"agree": 2, "disagree": 0}, "on_each_pair's_order": {"agree": 0, "disagree": 0, "too_close_to_tell": 1}, "mean_difference": 0.06, "mean_absolute_difference_as_percent_of_the_mean_size": 0.0, "mean_absolute_difference_in_changes_between_members_as_percent_of_their_mean_size": null}}}, {"quantity": "shift from the substrate's own line, of a surface atom that the species has changed, in eV", "methods_and_checks": ["Plane-wave PAW DFT in VASP 6.6.1, as the difference of total energies with and without a core hole, corrected on a surface for the hole's periodic images. Each functional takes the same structure, which r²SCAN+rVV10 in our DFT code relaxed, mostly from a learned potential's proposal. Each element's binding energies are tied to one measured line, so the functionals' agreement on their size shows little, and it's their changes between members that test them. The runs have a frozen core, and on our test molecules r²SCAN's 2p shifts of Al, Si, P and S were on average 6 to 7% larger than all-electron PySCF's, by up to 0.6 eV, and some metals' were off by as large a share or more. A small shift whose initial- and final-state parts nearly cancel can be off by a larger one. A member with unlike atoms of an element gives the sort that its note names. Unless the quantity names an element, that atom can be of another element from one member to the next, as the one that binds comes first. Outside metals each face has its own zero, its vacuum level, so a change of binding energy between faces includes that of their potentials, and spectra wouldn't show it as it stands. Members can differ in their site and coverage, and their own records have the known errors."], "members": [{"member": "Ga", "note": "4f7/2 of surface Pt bonded to 9 Pt, and to C of the species; its own record has a doubt; its sort is unchecked against measurements", "r²SCAN": 0.47, "RPBE": 0.38, "PBEsol": 0.34}, {"member": "In", "note": "4f7/2 of surface Pt bonded to 9 Pt, and to C of the species; its own record has a doubt; its sort is unchecked against measurements", "r²SCAN": 0.48, "RPBE": 0.39, "PBEsol": 0.35}], "agreement": {"margin": 0.1, "all methods": {"on_each_member's_sign": {"agree": 2, "disagree": 0}, "on_each_pair's_order": {"agree": 0, "disagree": 0, "too_close_to_tell": 1}}, "RPBE against r²SCAN": {"on_each_member's_sign": {"agree": 2, "disagree": 0}, "on_each_pair's_order": {"agree": 0, "disagree": 0, "too_close_to_tell": 1}, "mean_difference": -0.09, "mean_absolute_difference_as_percent_of_the_mean_size": 18.9, "mean_absolute_difference_in_changes_between_members_as_percent_of_their_mean_size": null}, "PBEsol against r²SCAN": {"on_each_member's_sign": {"agree": 2, "disagree": 0}, "on_each_pair's_order": {"agree": 0, "disagree": 0, "too_close_to_tell": 1}, "mean_difference": -0.13, "mean_absolute_difference_as_percent_of_the_mean_size": 27.4, "mean_absolute_difference_in_changes_between_members_as_percent_of_their_mean_size": null}}}]}